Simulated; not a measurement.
{"formula": "Na5TbMo4O16", "space_group": "I4_1/a", "property": "orbital make-up of the electronic states", "method": {"name": "r²SCAN, with Löwdin's projections of the states", "program": "our DFT code", "known_error": "In our tests on 61 crystals, our DFT code and VASP agreed within 0.05 eV on a centre and 1 point on a share nine times in ten, but another choice of orbitals often changes a share by 10 to 60% of itself, and typically moves a centre by 0.1 eV, or by 0.3 for an early metal's d and 0.7 for a metal's p."}, "notes": ["Our DFT code projects the states on free atoms' orbitals, made orthogonal by Löwdin's method, and our own script averages over energy, so counts and shares are approximate.", "A shell's centre is the mean energy of the middle 80% of its filled states, over all its element's atoms, and its marks are the means around their 10% and 90% points. Its count includes its share of the bonds, so a formally empty shell has one too.", "What a shell has below the lowest energy that is counted, as in the 2s bands of N, O and F, is left out, so its count can be short.", "Energies are from the valence-band top, and states are counted down to −12 eV. A shell may have gaps between its marks, so its centre is a mean and needn't be a level. Weight in a distant band can pull a mark far out, and the centre too.", "The shares of the highest filled and the lowest empty state are means over any states that are degenerate with them. Those within 0.3 eV can differ, since a flatter band nearby can outweigh that state.", "The rest of the states lies in shells that aren't named, such as most elements' outer s, or in no orbital, as between the atoms. Most metals' empty p shells aren't projected on, so their neighbours' counts and shares take in part of that weight.", "The d shell of Tb is wide enough to take in part of the neighbours' states, so its weight in the filled states can be too high.", "The remaining notes are on the crystal's structure and ground state.", "Tb is calculated as trivalent, with its 4f electrons held in the core, so their moment and levels are left out. Its PAW file is pslibrary's, regenerated with an added f projector that was set by agreement with VASP.", "Tb's filled 4f level can really lie above the anions' bands, and narrow the gap greatly.", "The gap in r²SCAN is usually too narrow, unless a real 4f level lies inside it."], "structure": {"origin_choice": 2, "cell": {"a": 11.396, "c": 11.337}, "sites": [["Na", "4a", 0, 0.25, 0.125], ["Na", "16f", 0.1209, 0.0458, 0.8436], ["Tb", "4b", 0, 0.25, 0.625], ["Mo", "16f", 0.0937, 0.0682, 0.3623], ["O", "16f", 0.0302, 0.3981, 0.275], ["O", "16f", 0.0611, 0.363, 0.7897], ["O", "16f", 0.0829, 0.4299, 0.5614], ["O", "16f", 0.1803, 0.4655, 0.9809]], "relaxed_in": "r²SCAN", "starting_structure": "a measured one from the Crystallography Open Database"}, "values": {"filled_shells": {"Tb 5d": {"electrons_per_atom": 1.1, "centre_eV": -2.79, "lower_mark_eV": -4.3, "upper_mark_eV": -0.9}, "Mo 4d": {"electrons_per_atom": 3.4, "centre_eV": -3.57, "lower_mark_eV": -4.2, "upper_mark_eV": -2.7}, "O 2p": {"electrons_per_atom": 4.8, "centre_eV": -1.82, "lower_mark_eV": -3.9, "upper_mark_eV": -0.4}}, "shares_within_0.3_eV_of_the_valence_band_top_percent": {"O 2p": 97, "Mo 4d": 1, "the rest": 2}, "shares_within_0.3_eV_of_the_conduction_band_bottom_percent": {"Mo 4d": 56, "O 2p": 33, "Tb 5d": 3, "the rest": 8}, "shares_of_the_highest_filled_state_percent": {"O 2p": 98, "the rest": 2}, "shares_of_the_lowest_empty_state_percent": {"Mo 4d": 56, "O 2p": 29, "Tb 5d": 3, "the rest": 12}}, "ground_state": {"method": "r²SCAN", "program": "our DFT code", "energy_above_hull_meV_per_atom": 0, "magnetic_order_without_4f_moments": "none"}, "run_times": {"this_property": ["Our DFT code, r²SCAN single point with density of states (52 atoms, 3×3×3 k-mesh, 7×7×7 k-mesh for the density of states): 1.8 min on 16 vCPUs (AMD EPYC)."]}}